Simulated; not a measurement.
{"formula": "GdN", "space_group": "Fm-3m", "property": "band gap", "method": {"name": "HSE06, without phonons or spin–orbit coupling", "program": "dft", "known_error": "In our tests HSE06 and r²SCAN disagreed on which magnets are half-metals, as on Co₂MnSi and Co₂FeSi, and we have no test of one spin's gap against measurement."}, "notes": ["HSE06 exaggerates a metal's splitting of the spins, and can make a half-metal of one that really has no such gap, or no moments.", "The calculation keeps the crystal's symmetry, so it could miss a gap that needs orbitals or charges to order, or atoms to pair.", "The remaining notes are on the crystal's structure and ground state.", "r²SCAN can choose the wrong magnetic order in a metal."], "caution": "The crystal's structure or ground state is in some doubt; see the notes after the results.", "structure": {"cell": {"a": 4.974}, "sites": [["Gd", "4a", 0, 0, 0], ["N", "4b", 0.5, 0.5, 0.5]], "relaxed_in": "r²SCAN", "starting_structure": "a measured one from the Crystallography Open Database"}, "values": {"band_gap_eV": 0.0, "gap_of_one_spin_eV": 1.79}, "measured": ["The measured least direct gap is 0.9 eV, in the ferromagnetic state, at 6 K, by optical transmission, on a film (Trodahl et al., arXiv:0705.2912, 2007).", "A measured gap includes the effects of vibrations and of spin–orbit coupling, which usually narrow it, and an optical one is lower again by the exciton's binding. Where the gap is indirect, a value that isn't said to be direct or indirect may be the lowest direct gap.", "Measured on GdN (Fm-3m): band gap 0.95 eV (film, 95 nm, optical absorption)."], "ground_state": {"method": "r²SCAN", "program": "dft", "energy_above_hull_meV_per_atom": 0, "band_gap_eV": 0.0, "magnetic_order": "ferromagnetic"}, "notes_on_the_results": {"notes": ["The valence and conduction bands overlap, by at least 0.05 eV.", "It is a half-metal in HSE06: the minority spin has a gap of 1.79 eV, with the Fermi level about 1.0 eV above the gap's lower edge.", "In r²SCAN it is a half-metal too.", "The remaining notes are on the crystal's structure and ground state.", "The gap depends on the magnetic order: on the k-points of the final runs in r²SCAN, an order with opposed spins at +10.4 meV per Gd has a gap of about 0.4 eV, where the given order has none.", "The ground state's bands, in r²SCAN, touch or overlap only slightly, and that functional can close a real gap."]}, "run_times": {"this_property": ["HSE06 single point with band energies, 2 runs (2 atoms, 8×8×8 k-mesh, bands at 2 k-points, spin-polarised): 11 to 16 s each on 16 vCPUs (AMD EPYC).", "PBEsol+U single point, 2 runs (2 atoms, 4×4×4 k-mesh, spin-polarised): 2 to 3 s each on 4 vCPUs (AMD EPYC).", "PBEsol+U search for the lowest filling of the orbitals (2 atoms, 4×4×4 k-mesh, spin-polarised, light settings): 1 s on 4 vCPUs (AMD EPYC).", "Together these used 7.6 vCPU-minutes."]}}